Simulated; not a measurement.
{"formula": "Ge", "crystal": "Ge", "space_group": "Fd-3m", "property": "how much a point defect lowers the lattice thermal conductivity", "of": {"defect": "In on Ge's site", "site": "8a (0.125, 0.125, 0.125)", "charge": -1, "unpaired_electrons": 0, "guest's_distance_from_that_site_in_r²SCAN_Å": 0.0, "masses_amu": {"In": 114.8, "Ge": 72.6}, "1e20_per_cm3_as_percent_of_the_atoms": 0.23}, "series": ["Defects on Ge's site in Ge, at a charge of −1, as scatterers of heat", "In on Ge's site in Ge, at each charge, as a scatterer of heat", "In on Ge's site in different crystals, at a charge of −1, as a scatterer of heat"], "method": {"programs": "VASP 6.6.1 for the forces, phono3py 4.13 for three-phonon scattering and the Boltzmann equation, FourPhonon 1.3 for four-phonon scattering, and our own scripts for the sum over the three lowest branches, isotope scattering (by Tamura's formula), relaxations, force constants and T-matrix", "steps": ["The defect's spin and starting structure were taken from a separate search of ours in VASP, among several structures.", "It was relaxed in r²SCAN in supercells of 64 and 216 sites, and from r²SCAN's structure in HSE06 and in PBEsol in 64, each at that method's own lattice constants, in a uniform background charge. Since one k-point can distort a defect in the small supercell, r²SCAN relaxed it there with 4 symmetric ones, and the force that one alone then leaves was taken out of the other two methods' relaxations. Its distances and stretching constants are given for the large supercell in r²SCAN, and for the small one in the other two.", "In each of those, force constants were calculated for the guest and its first neighbours, and for any far-moved or spin-bearing atoms and their neighbours, by moves of ±0.02 Å, with symmetry used for equivalent atoms. In r²SCAN's small supercell that was done for the nearest 17 atoms, out to about the second neighbours, and every method takes the outer ones' part from there. HSE06 and PBEsol take the change from the small supercell to the large one from r²SCAN. Further out, to about 11 Å, the change in the force constants comes from the defect's strain and the pure crystal's third-order constants.", "Each phonon's rate of scattering is the T-matrix's, which holds to all orders for one defect in an endless crystal (after Mingo and others, 2010). It's averaged over the defect's orientations, multiplied by the concentration, and added to the phonon's other rates. A rate that is given for a frequency is a weighted mean over the phonons within about 12% of it, each scaled to it as the fourth power (or within about 20% and as the square, for the pure crystal's). So near a sharp resonance it can be far from the rate at that very frequency. Mass and bonds interfere, so their separate parts don't add up to the whole. A resonance here is a frequency at which one scattering channel's phase shift rises through an odd multiple of π/2, where that channel scatters as strongly as it can. It may be sharp or very broad, and is counted only if the shift goes on by at least 0.1π before it falls back. The shifts are found with the crystal's spectrum smoothed over about 0.2% of its highest frequency, so a resonance that needs a sharper feature of that spectrum, such as a flat band's edge, isn't counted. In 200 tests on coarser grids of frequencies and wavevectors, 96% gave the same result within 3%. In the others the lowest resonance moved by up to 60%, or was found on only one grid.", "The pure crystal was relaxed in each method, at 0 K and with no thermal expansion. HSE06's was relaxed in r²SCAN with the hybrid's change in the forces and stress added, as found in a supercell of 64 atoms.", "Its harmonic force constants come from moving each atom by ±0.02 Å, in r²SCAN in a supercell of 216 atoms. HSE06's and PBEsol's are those, plus the method's own difference from r²SCAN in 64 atoms. Each supercell has one k-point, away from Γ, and a cutoff of 420 eV. The host's Ge has its d shell in the PAW core.", "Its third- and fourth-order constants were fitted to the forces in small, randomly shaken supercells, in r²SCAN and in PBEsol. HSE06 has no fit of its own. It takes r²SCAN's, with the third order multiplied by 1.01, the ratio of the two methods' cubic forces in one shaken supercell.", "The conductivity is the lattice's alone, with three-phonon, four-phonon and natural isotope scattering, and is a mean over directions unless one is named. Relaxation times were summed over a mesh of 29,791 wavevectors, except in the three lowest branches, which our own script summed over 6,000 distinct ones that crowd towards Γ. There the three- and four-phonon rates are interpolated, with the three-phonon ones near Γ calculated on meshes two and four times as fine. For longer waves than were calculated, both are taken to fall as the square of the frequency. What the full solution of the Boltzmann equation adds to the relaxation times' result was taken from a mesh of 9,261 wavevectors, and the tunnelling between branches was added."], "known_error": "This method missed our pass mark against measurements at 300 K. For 11 impurities that give few free carriers, r²SCAN's added thermal resistivity is typically off by a factor of 1.6, either way, where the mark was 1.5. The worst three are off by 2.5 to 3, and the conductivity itself typically by 22%. Of 21 pairs of their samples that differ clearly, 15 are in the right order. A twelfth impurity gave no result. It's much worse for dopants that give free carriers. For five in Si, 3C-SiC and GaN, the measured added resistivity is typically four times r²SCAN's, and can be far more, probably because the carriers' own scattering is left out. So these values aren't those of a crystal with that many free carriers. The change in the force constants is cut off beyond the nearest atoms, in every method alike. Against r²SCAN's own forces for a frozen sound wave, on ten dopants, that put the bonds' part of the scattering off by about 10% in the middle of the acoustic band, and by a typical factor of 1.5 (2.7 at worst) at the lowest frequencies tested, either way. Against published calculations of 12 defects, r²SCAN's added resistivity is within 40% for nine. For three shallow dopants it's about two to four times smaller than theirs, which we haven't explained."}, "results": {"r²SCAN": {"mean_conductivity_at_300_K_without_free_carriers_W_per_m_K": {"pure": 57.9, "1e17 per cm³": 57.9, "1e18 per cm³": 57.4, "1e19 per cm³": 54.0, "1e20 per cm³": 41.3, "1e21 per cm³": 22.1}, "defects_per_cm3_that_lower_it_by": {"a tenth": 1.7e+19, "half": 4.4e+20}, "with_1e20_defects_per_cm3": {"fall_at_300_K_percent": 29, "added_thermal_resistivity_at_300_K_m_K_per_kW": 7.0, "conductivity_at_300_K_with_part_of_the_scattering_W_per_m_K": {"the change of mass alone": 51.7, "the change of the bonds alone": 46.5}, "other_conductivities_W_per_m_K": {"at 200 K": {"pure": 90.7, "with_defects": 59.9}, "at 400 K": {"pure": 42.4, "with_defects": 31.8}, "at 600 K": {"pure": 27.0, "with_defects": 21.7}, "with boundaries that limit free paths to 20 nm, at 300 K": {"pure": 8.64, "with_defects": 7.18}, "with boundaries that limit free paths to 100 nm, at 300 K": {"pure": 19.9, "with_defects": 14.2}, "with boundaries that limit free paths to 1000 nm, at 300 K": {"pure": 37.5, "with_defects": 24.8}}, "below_which_half_of_the_heat_is_carried_by_relaxation_times_at_300_K": {"frequency_THz": {"pure": 1.7}, "free_path_nm": {"pure": 270}}, "mean_scattering_rates_of_phonons_at_300_K_per_ns": {"0.5 THz": {"by_the_defects": 0.016, "by_their_mass_alone": 0.0038, "by_their_bonds_alone": 0.011, "in_the_pure_crystal": 0.72}, "1 THz": {"by_the_defects": 0.34, "by_their_mass_alone": 0.075, "by_their_bonds_alone": 0.2, "in_the_pure_crystal": 3.2}, "1.5 THz": {"by_the_defects": 5.3, "by_their_mass_alone": 0.64, "by_their_bonds_alone": 1.8, "in_the_pure_crystal": 8.7}, "2 THz": {"by_the_defects": 87, "by_their_mass_alone": 6.6, "by_their_bonds_alone": 41, "in_the_pure_crystal": 21}, "3 THz": {"by_the_defects": 39, "by_their_mass_alone": 7.1, "by_their_bonds_alone": 29, "in_the_pure_crystal": 58}, "4 THz": {"by_the_defects": 6.4, "by_their_mass_alone": 2.5, "by_their_bonds_alone": 4.8, "in_the_pure_crystal": 55}}}, "lowest_resonance": "none up to 5 THz, below which over 90% of the pure crystal's heat is carried", "the_guest's_neighbours": [{"to": "4 Ge", "distance_Å": 2.56, "stretching_constant_eV_per_Å2": 7.2}], "Ge's_neighbours_in_the_pure_crystal": [{"to": "4 Ge", "distance_Å": 2.46, "stretching_constant_eV_per_Å2": 6.8}], "principal_stiffnesses_against_moving_that_atom_alone_eV_per_Å2": {"In": [10.4, 10.4, 10.4], "Ge in the pure crystal": [11.7, 11.7, 11.7]}}, "HSE06": {"mean_conductivity_at_300_K_without_free_carriers_W_per_m_K": {"pure": 63.6, "1e17 per cm³": 63.6, "1e18 per cm³": 63.0, "1e19 per cm³": 59.1, "1e20 per cm³": 45.0, "1e21 per cm³": 23.9}, "defects_per_cm3_that_lower_it_by": {"a tenth": 1.6e+19, "half": 4.2e+20}, "with_1e20_defects_per_cm3": {"fall_at_300_K_percent": 29, "added_thermal_resistivity_at_300_K_m_K_per_kW": 6.5, "conductivity_at_300_K_with_part_of_the_scattering_W_per_m_K": {"the change of mass alone": 56.6, "the change of the bonds alone": 50.8}, "other_conductivities_W_per_m_K": {"at 200 K": {"pure": 99.6, "with_defects": 65.4}, "at 400 K": {"pure": 46.5, "with_defects": 34.6}, "at 600 K": {"pure": 29.7, "with_defects": 23.7}, "with boundaries that limit free paths to 20 nm, at 300 K": {"pure": 8.86, "with_defects": 7.32}, "with boundaries that limit free paths to 100 nm, at 300 K": {"pure": 20.7, "with_defects": 14.6}, "with boundaries that limit free paths to 1000 nm, at 300 K": {"pure": 39.8, "with_defects": 25.9}}, "below_which_half_of_the_heat_is_carried_by_relaxation_times_at_300_K": {"frequency_THz": {"pure": 1.7}, "free_path_nm": {"pure": 320}}, "mean_scattering_rates_of_phonons_at_300_K_per_ns": {"0.5 THz": {"by_the_defects": 0.015, "by_their_mass_alone": 0.0036, "by_their_bonds_alone": 0.011, "in_the_pure_crystal": 0.64}, "1 THz": {"by_the_defects": 0.32, "by_their_mass_alone": 0.071, "by_their_bonds_alone": 0.2, "in_the_pure_crystal": 2.8}, "1.5 THz": {"by_the_defects": 4.7, "by_their_mass_alone": 0.59, "by_their_bonds_alone": 1.7, "in_the_pure_crystal": 8.0}, "2 THz": {"by_the_defects": 90, "by_their_mass_alone": 6.3, "by_their_bonds_alone": 40, "in_the_pure_crystal": 18}, "3 THz": {"by_the_defects": 40, "by_their_mass_alone": 7.2, "by_their_bonds_alone": 30, "in_the_pure_crystal": 58}, "4 THz": {"by_the_defects": 9.7, "by_their_mass_alone": 3.0, "by_their_bonds_alone": 7.6, "in_the_pure_crystal": 53}}}, "lowest_resonance": "none up to 5 THz, below which over 90% of the pure crystal's heat is carried", "the_guest's_neighbours": [{"to": "4 Ge", "distance_Å": 2.55, "stretching_constant_eV_per_Å2": 7.6}], "Ge's_neighbours_in_the_pure_crystal": [{"to": "4 Ge", "distance_Å": 2.46, "stretching_constant_eV_per_Å2": 7.2}], "principal_stiffnesses_against_moving_that_atom_alone_eV_per_Å2": {"In": [10.6, 10.6, 10.6], "Ge in the pure crystal": [12.1, 12.1, 12.1]}}, "PBEsol": {"mean_conductivity_at_300_K_without_free_carriers_W_per_m_K": {"pure": 48.4, "1e17 per cm³": 48.4, "1e18 per cm³": 48.0, "1e19 per cm³": 45.2, "1e20 per cm³": 35.1, "1e21 per cm³": 19.4}, "defects_per_cm3_that_lower_it_by": {"a tenth": 1.8e+19, "half": 5e+20}, "with_1e20_defects_per_cm3": {"fall_at_300_K_percent": 27, "added_thermal_resistivity_at_300_K_m_K_per_kW": 7.8, "conductivity_at_300_K_with_part_of_the_scattering_W_per_m_K": {"the change of mass alone": 43.8, "the change of the bonds alone": 38.9}, "other_conductivities_W_per_m_K": {"at 200 K": {"pure": 77.1, "with_defects": 51.7}, "at 400 K": {"pure": 35.0, "with_defects": 26.7}, "at 600 K": {"pure": 21.8, "with_defects": 17.8}, "with boundaries that limit free paths to 20 nm, at 300 K": {"pure": 7.3, "with_defects": 6.11}, "with boundaries that limit free paths to 100 nm, at 300 K": {"pure": 16.0, "with_defects": 11.6}, "with boundaries that limit free paths to 1000 nm, at 300 K": {"pure": 30.3, "with_defects": 20.3}}, "below_which_half_of_the_heat_is_carried_by_relaxation_times_at_300_K": {"frequency_THz": {"pure": 1.4}, "free_path_nm": {"pure": 370}}, "mean_scattering_rates_of_phonons_at_300_K_per_ns": {"0.5 THz": {"by_the_defects": 0.023, "by_their_mass_alone": 0.0049, "by_their_bonds_alone": 0.017, "in_the_pure_crystal": 0.77}, "1 THz": {"by_the_defects": 0.58, "by_their_mass_alone": 0.1, "by_their_bonds_alone": 0.33, "in_the_pure_crystal": 3.5}, "1.5 THz": {"by_the_defects": 37, "by_their_mass_alone": 1.3, "by_their_bonds_alone": 6.7, "in_the_pure_crystal": 12}, "2 THz": {"by_the_defects": 69, "by_their_mass_alone": 9.6, "by_their_bonds_alone": 63, "in_the_pure_crystal": 34}, "3 THz": {"by_the_defects": 39, "by_their_mass_alone": 6.6, "by_their_bonds_alone": 32, "in_the_pure_crystal": 80}, "4 THz": {"by_the_defects": 2.8, "by_their_mass_alone": 2.5, "by_their_bonds_alone": 1.1, "in_the_pure_crystal": 99}}}, "lowest_resonance": {"frequency_THz": 1.7}, "the_guest's_neighbours": [{"to": "4 Ge", "distance_Å": 2.55, "stretching_constant_eV_per_Å2": 7.2}], "Ge's_neighbours_in_the_pure_crystal": [{"to": "4 Ge", "distance_Å": 2.47, "stretching_constant_eV_per_Å2": 6.6}], "principal_stiffnesses_against_moving_that_atom_alone_eV_per_Å2": {"In": [9.8, 9.8, 9.8], "Ge in the pure crystal": [10.9, 10.9, 10.9]}}}, "agreement": "At 300 K, 1e20 of these defects per cm³ lower the mean conductivity by 29% in r²SCAN, 29% in HSE06 and 27% in PBEsol. So the methods roughly agree on the added resistivity, whose largest value is 1.20 times the smallest. Beside that of the Ge that it replaces, the guest's mean stiffness is 11% lower in r²SCAN, 12% lower in HSE06 and 10% lower in PBEsol. In every method the change of the bonds alone scatters more than that of mass. The lowest resonance is at 1.7 THz in PBEsol, but r²SCAN and HSE06 have none in the range that was searched.", "structure": {"host": {"cell_in_Å": {"r²SCAN": {"a": 5.68}, "HSE06": {"a": 5.675}, "PBEsol": {"a": 5.701}}, "sites_in_r²SCAN": [["Ge", "8a", 0.125, 0.125, 0.125]], "origin_choice": 2, "starting_structure": "a measured one from the Crystallography Open Database"}, "the_guest's_place_in_r²SCAN_as_fractions_of_the_cell": [0.125, 0.125, 0.125], "nearby_atoms_in_r²SCAN_in_Å_from_the_guest_with_x_along_a_and_y_in_the_plane_of_a_and_b": [["In", 0.0, 0.0, 0.0], ["Ge", 1.47, -1.47, 1.48], ["Ge", 1.47, 1.48, -1.47], ["Ge", -1.48, 1.48, 1.48], ["Ge", -1.48, -1.47, -1.47], ["Ge", -0.02, -2.86, -2.86], ["Ge", 2.86, 0.03, -2.86], ["Ge", 2.86, -2.86, 0.03], ["Ge", -0.02, 2.86, 2.86], ["Ge", -2.86, -2.86, -0.02], ["Ge", -2.86, 0.02, 2.86], ["Ge", 2.86, 2.86, -0.02], ["Ge", 0.02, 2.86, -2.86], ["Ge", -2.86, -0.02, -2.86], ["Ge", -2.86, 2.86, 0.02], ["Ge", 0.02, -2.86, 2.86], ["Ge", 2.86, -0.02, 2.86]]}, "notes": {"on all the methods": ["These values are for this defect alone, spread at random, with no clusters or precipitates. The higher concentrations may be far more than the crystal can dissolve.", "A charged defect comes with free carriers or with other defects that balance its charge, and their own scattering is left out, as is any heat that carriers conduct. For a shallow dopant, the free carriers can scatter more than the dopant does.", "Spin–orbit coupling is left out.", "In r²SCAN, the added resistivity at 1e20 per cm³ changes by 1.9% without the finest mesh of wavevectors, by relaxation times, and by 0.9% if the second neighbours' own force constants come from the strain alone.", "The pure crystal's band gap closes, or nearly so, at Γ in PBEsol. The supercells' k-points avoid Γ, and have a gap.", "The pure crystal's own force constants and scattering rates were calculated once beforehand, in 178 core-hours, which the runs below leave out.", "VASP prints its BRMIX warning once in a charged cell's first, rough run, since that starts from neutral atoms' density. That one is harmless."]}, "run_times": ["r²SCAN relaxation in VASP, 2 runs (64 to 216 atoms): 275 to 701 s each on 32 vCPUs (AMD EPYC, Intel Xeon).", "r²SCAN relaxation in VASP (64 atoms): 118 s on 16 vCPUs (AMD EPYC).", "r²SCAN force constants in VASP (64 atoms): 625 s on 16 vCPUs (Intel Xeon).", "the change in the force constants, and the supercell's stability, 4 runs: 1 to 2 s each on 4 vCPUs (AMD EPYC, Intel Xeon).", "r²SCAN force constants in VASP, 2 runs (216 atoms): 1,219 to 1,717 s each on 32 vCPUs (AMD EPYC).", "the T-matrix, and the Boltzmann equation in phono3py, 3 runs: 310 to 482 s each on 16 vCPUs (AMD EPYC).", "the scattering's phase shifts, for any resonances, 3 runs: 96 to 103 s each on 16 vCPUs (Intel Xeon).", "HSE06 relaxation in VASP (64 atoms): 298 s on 16 vCPUs (AMD EPYC).", "HSE06 force constants in VASP (64 atoms): 987 s on 16 vCPUs (Intel Xeon).", "PBEsol relaxation in VASP (64 atoms): 44 s on 16 vCPUs (Intel Xeon).", "PBEsol force constants in VASP (64 atoms): 144 s on 16 vCPUs (Intel Xeon)."]}